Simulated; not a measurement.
{"formula": "Ba2CeSbO6", "space_group": "C2/m", "property": "phonon spectrum", "method": {"name": "harmonic phonons by finite displacements in r²SCAN+U", "program": "The DFT code for the forces and phonopy 4.13 for the interpolation, with our own scripts for the force constants and sums", "known_error": "In our tests of r²SCAN on magnetic insulators, mostly with a U, the highest optical frequency at Γ, without any longitudinal shift, was typically 1% from the measured one and at worst 35% (17 crystals), and the entropy, which lacks the spins' part, up to 22% too low (4)."}, "notes": ["The force constants are from frozen waves at 6 distinct wavevectors, on a superlattice that is at least 12 Å across.", "The LO–TO splitting is from Born charges and ε∞ found by perturbation theory with PBEsol+U, on the crystal as relaxed in PBEsol+U, with a U of 4 eV on Ce, so the longitudinal modes and the highest frequency are less sure than the rest.", "The sums over the modes are given whether or not the crystal survives to each temperature, and leave out anharmonicity, thermal expansion and the spins' part.", "An instability between the calculated wavevectors could be missed, as could a weak one to a uniform strain.", "The Debye temperature is that of a Debye spectrum with the same mean frequency, and can lie far from the usual one, which rests on the sound waves.", "Wavevectors q are in the reciprocal axes of the conventional cell.", "The values leave out spin–orbit coupling.", "The remaining notes are on the crystal's structure and ground state.", "In our tests on UO₂, CeO₂ and CeF₃, the gap in r²SCAN+U was about 1 to 3 eV too narrow (against the measured gaps in Chen and Kaltsoyannis, J. Phys. Chem. C 126, 11426, 2022; Lukens et al., Chemical Science, 2023; and Itoh et al., Journal of Luminescence, 2009).", "r²SCAN+U can choose the wrong magnetic order, or give one to a crystal that really has none."], "caution": "Some of these results are doubtful; see the notes after them.", "structure": {"cell": {"a": 10.518, "b": 6.073, "c": 6.116, "beta": 125.3}, "sites": [["Ba", "4i", 0.2487, 0, 0.746], ["Ce", "2a", 0, 0, 0], ["Sb", "2d", 0, 0.5, 0.5], ["O", "4i", 0.2704, 0, 0.2189], ["O", "8j", 0.0271, 0.2681, 0.2985]], "relaxed_in": "r²SCAN+U (U = 1 eV on Ce)", "starting_structure": "a calculated one from the Open Quantum Materials Database"}, "values": {"has_imaginary_modes": false, "highest_frequency_cm-1": 728, "optical_frequencies_at_gamma_cm-1": [36, 48, 95, 96, 98, 101, 103, 114, 144, 180, 180, 186, 222, 233, 258, 319, 322, 326, 358, 362, 369, 529, 531, 578, 579, 584, 728], "frequencies_at_zone_boundary_cm-1": {"q = (1, 0, 0)": [36, 68, 68, 82, 84, 99, 104, 109, 118, 125, 161, 174, 179, 191, 191, 240, 258, 264, 325, 340, 342, 352, 404, 421, 532, 572, 576, 582, 669, 714], "q = (0, 0, 1/2)": [55, 70, 73, 77, 80, 91, 98, 126, 128, 142, 146, 173, 174, 180, 186, 209, 262, 277, 326, 331, 339, 349, 400, 421, 512, 512, 589, 589, 706, 716], "q = (1, 0, 1/2)": [62, 68, 77, 78, 83, 88, 90, 121, 134, 144, 150, 170, 172, 184, 185, 209, 259, 275, 327, 331, 344, 348, 398, 422, 512, 512, 588, 589, 705, 716], "q = (1/2, 1/2, 0)": [62, 73, 79, 81, 82, 93, 109, 127, 134, 145, 148, 171, 175, 179, 181, 239, 255, 265, 329, 336, 342, 353, 390, 411, 510, 516, 588, 592, 704, 716], "q = (1/2, 1/2, 1/2)": [69, 70, 71, 74, 76, 91, 104, 106, 126, 132, 176, 177, 178, 180, 184, 241, 251, 267, 329, 333, 345, 346, 402, 424, 532, 575, 576, 579, 674, 711]}, "dispersion_cm-1": {"(ζ, 0, 0)": {"ζ = 0": [0, 0, 0, 36, 48, 95, 96, 98, 101, 114, 124, 144, 180, 186, 222, 230, 233, 261, 319, 326, 358, 362, 369, 404, 529, 531, 579, 584, 672, 728], "ζ = 1/2*": [14, 55, 72, 85, 85, 88, 98, 100, 111, 113, 138, 173, 184, 189, 196, 232, 249, 258, 320, 330, 354, 364, 384, 409, 531, 539, 576, 582, 677, 724], "ζ = 1": [36, 68, 68, 82, 84, 99, 104, 109, 118, 125, 161, 174, 179, 191, 191, 240, 258, 264, 325, 340, 342, 352, 404, 421, 532, 572, 576, 582, 669, 714]}, "(0, ζ, 0)": {"ζ = 0": [0, 0, 0, 36, 48, 95, 96, 101, 103, 114, 123, 144, 180, 186, 219, 225, 245, 258, 322, 326, 358, 362, 369, 398, 529, 531, 578, 584, 674, 728], "ζ = 1/2*": [61, 67, 76, 84, 90, 98, 105, 118, 133, 142, 145, 162, 171, 185, 185, 249, 255, 257, 322, 331, 346, 358, 394, 407, 516, 538, 571, 597, 697, 715], "ζ = 1": [36, 68, 68, 82, 84, 99, 104, 109, 118, 125, 161, 174, 179, 191, 191, 240, 258, 264, 325, 340, 342, 352, 404, 421, 532, 572, 576, 582, 669, 714]}, "(0, 0, ζ)": {"ζ = 0": [0, 0, 0, 36, 48, 95, 96, 98, 101, 106, 129, 144, 180, 181, 222, 233, 237, 260, 319, 324, 358, 362, 369, 411, 529, 531, 579, 581, 676, 728], "ζ = 1/4*": [43, 47, 71, 77, 83, 87, 95, 97, 112, 118, 119, 156, 178, 180, 218, 223, 248, 266, 318, 324, 352, 359, 384, 417, 520, 521, 585, 585, 686, 726], "ζ = 1/2": [55, 70, 73, 77, 80, 91, 98, 126, 128, 142, 146, 173, 174, 180, 186, 209, 262, 277, 326, 331, 339, 349, 400, 421, 512, 512, 589, 589, 706, 716]}}, "density_of_states": {"bin_width_cm-1": 40, "percent_of_modes": [1, 12, 14, 10, 12, 3, 8, 0, 13, 2, 5, 0, 2, 4, 7, 0, 0, 5, 1]}, "mean_frequency_cm-1": 278, "mean_frequency_by_element_cm-1": {"Ba": 91, "Ce": 155, "Sb": 244, "O": 366}, "debye_temperature_of_the_mean_frequency_K": 533, "widest_gap_cm-1": 86, "branch_groups": [{"branches": 18, "range_cm-1": [0, 278], "kinetic_energy_percent": {"O": 41, "Ba": 33, "Ce": 16}}, {"branches": 6, "range_cm-1": [317, 424], "kinetic_energy_percent": {"O": 81, "Sb": 17}}, {"branches": 4, "range_cm-1": [510, 597], "kinetic_energy_percent": {"O": 97}}, {"branches": 2, "range_cm-1": [669, 728], "kinetic_energy_percent": {"O": 97}}], "zero_point_energy_meV_per_atom": 51.7, "vibrational_free_energy_meV_per_atom": {"50 K": 51, "100 K": 48, "200 K": 34, "298 K": 10, "600 K": -100, "1000 K": -303}, "vibrational_entropy_J_per_K_mol_atoms": {"50 K": 2.9, "100 K": 8.8, "200 K": 18.9, "298 K": 26.7, "600 K": 42.4, "1000 K": 54.7}, "isochoric_heat_capacity_J_per_K_mol_atoms": {"50 K": 5.7, "100 K": 11.5, "200 K": 17.8, "298 K": 20.8, "600 K": 23.7, "1000 K": 24.5}, "isochoric_specific_heat_at_298_K_J_per_g_K": 0.328, "mean_on_site_force_constant_N_per_m": {"Ba": 83, "Ce": 238, "Sb": 565, "O": 161}, "rms_displacement_along_one_axis_at_298_K_Å": null, "rms_displacement_along_one_axis_at_0_K_Å": null, "rms_displacement_by_axis_at_298_K_Å": null}, "ground_state": {"method": "r²SCAN+U", "program": "dft", "energy_above_hull_meV_per_atom": 0, "magnetic_order": "ferromagnetic", "kind_of_order_is_decided_in_this_method": false}, "notes_on_the_results": {"notes": ["No mode is imaginary at the wavevectors that were calculated. Between them the interpolation dips to 9i cm⁻¹ in a few modes, which is probably its own error. Calculated directly at q = (1/4, 0, 0), where it gave 9i, the lowest mode is 14 cm⁻¹.", "The optical frequencies at Γ are without the shift of the longitudinal modes, which takes none above the highest.", "The zone's boundary is listed only where a wave doubles the cell. The softest mode there has 51% of its kinetic energy on Ba and 49% on O. O moves furthest.", "The displacements are unsettled and may be far off, and the sums at 50 to 200 K are less sure than the rest, since they rest on the longest waves, which the interpolation makes too soft.", "The forces are those of its calculated ferromagnetic order at 0 K.", "The dispersion's lines are in the reciprocal axes of the conventional cell, and run from Γ up to the wave that doubles the primitive cell. A point with * is interpolated, which is least sure for the lowest branches, and can make a real mode imaginary. At ζ = 0 the longitudinal modes have their shift for that direction. Here the interpolation may well make the lowest modes too soft.", "The remaining notes are on the crystal's structure and ground state.", "The magnetic order is undecided, since the lowest states are too close to rank with confidence."]}, "run_times": {"this_property": ["r²SCAN+U single point, 95 runs (spin-polarised): from 21 s (10 atoms, 192 k-points) to 19 min (80 atoms, 25 k-points) on 16 vCPUs, summing to 4.4 h.", "PBEsol+U single point, 5 runs (10 atoms, spin-polarised): from 6 s (3×3×3 k-mesh, light settings) to 32 s (6×6×6 k-mesh) on 4 vCPUs (AMD EPYC), summing to 70 s.", "PBEsol+U search for the lowest filling of the orbitals, 2 runs (10 atoms, 16 k-points, spin-polarised, light settings): 5 to 7 s each on 4 vCPUs (AMD EPYC).", "PBEsol+U relaxation (10 atoms, 4×4×4 k-mesh, spin-polarised, 6 steps): 60 s on 4 vCPUs (AMD EPYC).", "PBEsol+U single point with band energies (10 atoms, 6×6×6 k-mesh, bands at 135 k-points, spin-polarised): 19 s on 16 vCPUs (AMD EPYC).", "PBEsol+U single point with band energies (10 atoms, 6×6×6 k-mesh, bands at 39 k-points, spin-polarised): 33 s on 4 vCPUs (AMD EPYC).", "PBEsol+U DFPT permittivity and Born charges with their ground state (10 atoms, 105 k-points, 288-point k-mesh for the field's response in a reduced basis, 480-point k-mesh for the sum of the electric susceptibility, spin-polarised): 2.4 min on 16 vCPUs (AMD EPYC).", "phonopy, phonon spectrum and thermal properties from given force constants (10 atoms): 4 s on 4 vCPUs (Intel Xeon).", "phonopy, phonon density of states from given force constants (10 atoms): 3 s on 4 vCPUs (AMD EPYC).", "phonopy, phonon dispersion from given force constants (10 atoms): 2 s on 4 vCPUs (AMD EPYC).", "Together these used 71 vCPU-hours."]}}